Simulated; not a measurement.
{"step": "O–H + H′₂ → O–H′ + HH′", "site": "a dangling bond on O, backed by one Si", "place": "5.7 Å into the amorphous SiO₂ from interface 1, Si(110) under SiO₂", "stack": "SiO₂ on Si(110)", "series": ["the step X–H + H′₂ → X–H′ + HH′ (X is the site's own atom), at the dangling bonds in a stack of SiO₂ on Si(110)", "X–H + H′₂ → X–H′ + HH′ (X is the site's own atom), at the dangling bond that H129 leaves in a stack of SiO₂ on Si(110), and in stacks of the same bonding, by the channel's share of Ge"], "model": "The clean cell has 231 atoms and is 10.9 × 11.5 Å in the plane. It repeats 19 Å of Si and 12 Å of amorphous SiO₂, with no vacuum. In the plane the Si has r²SCAN's lattice constant (a = 5.444 Å). The film is one small, fully bonded network of about 2.3 g/cm³, which stands in for the glass. The channel's atoms with one, two and three bonds to O number 10, 1 and 0 at interface 1, and 10, 0 and 0 at interface 2. The cell is one of 48 networks that were annealed by switching bonds under a model of springs, with six H atoms on chosen sorts of site. The learned potential PET-MAD relaxed the lowest, and r²SCAN chose among eight for a low energy, a clean gap, a small field in the channel and a usual density. The cell was aged until 47 anneals and pushes with PET-MAD proposed nothing that r²SCAN put 0.01 eV lower. r²SCAN then relaxed its atoms and its period. A real interface has many local structures, and this is only one.", "method": "Plane-wave PAW DFT in our DFT code, with waves that fade out about a cutoff of 510 eV and end at 561, the one k-point (¼, ¼, ¼) and 0.01 eV of Gaussian smearing. A model of springs sketched routes for this step, with its possible partners and the sides from which they meet. A learned potential followed those, and proposed 2 routes. The meta-GGA r²SCAN took a single point at each one's top, and relaxed the ends of each, with all atoms free in a fixed lattice. It ran a climbing-image nudged elastic band of five inner images on 2 of them, and the one with about the lowest top is given, with a preference for the named bonds and for low ends. The screened hybrid HSE06 then relaxed that route's ends and band again. The values in the double range-separated hybrid HISS are single points on HSE06's structures. The values in r²SCAN+rVV10 and the GGA RPBE are single points on r²SCAN's structures. The periodic images of each stage's fitted dipole are removed by this study's own model of layered dielectrics. Every functional's start, top and end were solved with a search for lower electronic states. This is one step at one site of one model, and another mechanism can be lower. The energies have no vibrations, tunnelling or temperature.", "known_errors": "Against 10 measured activation energies of H₂'s reaction with dangling bonds and of the H's loss, with zero-point terms, HSE06 was 0.35 eV off on average (16% of their size). That missed our marks, but beat predicting no change between like cases. The others' mean misses were: HISS 0.36 eV (17%), r²SCAN 0.39 eV (18%). At the Si and Ge of a channel, its barriers counted from H₂ in the gas were on average 0.33 eV too low (21%), and its energies to free an H atom 0.48 eV too high (18%). Some of the measured barriers count from H₂ dissolved in the oxide, which could move that first error by 0.1 eV (6%) either way. Those are all in Si, SiGe, SiC or SiO₂, and no other material's, passivant's or step's energy was checked. In 162 cases drawn at random, a wider search from another seed found a top over 0.1 eV lower in r²SCAN for 11, by up to 1.05 eV (65% of its barrier). In 124 cases, VASP's r²SCAN barrier on the same structures differed by 0.01 eV on average (0.9%).", "conventions": "The reaction energy is the end's less the start's. Each is this route's own local minimum, with the reactants or the products side by side, and their lowest form can lie well under it. Atoms keep their numbers in the clean stack, but for added ones and the site's own H, which follow those, and z runs across the layers. Each near atom is given in one periodic image, so a bond may cross the cell's edge. An IAO charge is an atom's charge in our DFT code's intrinsic atomic orbitals.", "bonds_in_HSE06": {"broken": ["O128–H232", "H233–H234"], "formed": ["O128–H233", "H232–H234"]}, "barrier_eV": {"HSE06": 2.8, "HISS": 3.0, "r²SCAN": 2.73, "r²SCAN+rVV10": 2.72, "RPBE": 2.66}, "reverse_barrier_eV": {"HSE06": 2.8, "HISS": 3.0, "r²SCAN": 2.73, "r²SCAN+rVV10": 2.72, "RPBE": 2.66}, "reaction_energy_eV": {"HSE06": 0.0, "HISS": 0.0, "r²SCAN": 0.0, "r²SCAN+rVV10": 0.0, "RPBE": 0.0}, "eV over the neutral passivated site alone and H₂ in the gas": {"start": {"HSE06": 0.09, "HISS": 0.06, "r²SCAN": 0.03, "r²SCAN+rVV10": -0.06, "RPBE": 0.28}, "top": {"HSE06": 2.88, "HISS": 3.06, "r²SCAN": 2.76, "r²SCAN+rVV10": 2.66, "RPBE": 2.94}, "end": {"HSE06": 0.09, "HISS": 0.06, "r²SCAN": 0.03, "r²SCAN+rVV10": -0.06, "RPBE": 0.28}}, "agreement_of_the_functionals": {"spread_of_the_barrier": "0.34 eV, or 12% of HSE06's barrier", "all_give_the_reaction_energy_one_sign": true}, "paths": {"HSE06": {"distance_along_it_angstrom": [0.0, 0.14, 1.56, 2.52, 3.44, 3.89, 5.11], "uncorrected_energy_eV": [0.0, 0.0, 0.19, 2.8, 0.21, 0.07, 0.0], "lengths_angstrom": {"O128–H232": [0.96, 0.96, 0.96, 1.4, 2.19, 2.45, 2.72], "O128–H233": [3.04, 3.02, 2.26, 1.4, 0.96, 0.96, 0.96], "H232–H234": [2.01, 2.01, 1.76, 0.96, 0.74, 0.74, 0.74], "H233–H234": [0.74, 0.74, 0.74, 0.96, 1.75, 1.95, 2.17]}}, "r²SCAN": {"distance_along_it_angstrom": [0.0, 0.86, 1.66, 2.51, 3.4, 4.06, 5.01], "uncorrected_energy_eV": [0.0, 0.05, 0.28, 2.73, 0.23, 0.04, 0.0], "lengths_angstrom": {"O128–H232": [0.96, 0.96, 0.97, 1.42, 2.18, 2.48, 2.69], "O128–H233": [3.06, 2.76, 2.14, 1.42, 0.96, 0.96, 0.96], "H232–H234": [2.07, 1.82, 1.7, 0.97, 0.74, 0.74, 0.74], "H233–H234": [0.74, 0.74, 0.74, 0.96, 1.71, 2.11, 2.25]}}}, "hydrogen's_vibrations_in_r²SCAN": {"moving_atoms_with_all_others_held": ["H232", "H233", "H234"], "harmonic_modes_per_cm": {"start": [160, 229, 269, 299, 374, 486, 767, 3737, 4410], "top": ["2409i", 273, 318, 493, 941, 1195, 1580, 2448, 2725], "end": [132, 226, 265, 288, 371, 475, 769, 3734, 4418]}, "zero_point_energy_to_add_eV": {"barrier": {"H": -0.047, "D": -0.033}, "reverse_barrier": {"H": -0.044, "D": -0.031}, "reaction_energy": {"H": -0.003, "D": -0.002}}}, "rates": {"about": "Estimates as (kT/h) exp(−barrier/kT), with any zero-point term above, and with no entropy or tunnelling. They are for atoms that already lie as at that end, so the supply of a reactant isn't in them. A barrier under 0.15 eV has none, nor has a path with no top between its ends, or an end that is held or that lies over a dip. The isotope ratio is from the harmonic partition functions of the modes above. An error of 0.1 eV is a factor of 18 at 125 °C, and of 6 at 400 °C.", "forward at 125 °C": {"log10_per_second": {"HSE06": -21.9, "HISS": -24.5, "r²SCAN": -21.0, "r²SCAN+rVV10": -20.9, "RPBE": -20.2}, "spread_in_decades": 4.3, "rate_over_that_with_D_for_every_moving_H": 2.9}, "forward at 400 °C": {"log10_per_second": {"HSE06": -7.5, "HISS": -9.0, "r²SCAN": -6.9, "r²SCAN+rVV10": -6.9, "RPBE": -6.4}, "spread_in_decades": 2.6, "rate_over_that_with_D_for_every_moving_H": 2.5}, "reverse at 125 °C": {"log10_per_second": {"HSE06": -22.0, "HISS": -24.5, "r²SCAN": -21.1, "r²SCAN+rVV10": -21.0, "RPBE": -20.2}, "spread_in_decades": 4.3, "rate_over_that_with_D_for_every_moving_H": 2.9}, "reverse at 400 °C": {"log10_per_second": {"HSE06": -7.5, "HISS": -9.0, "r²SCAN": -7.0, "r²SCAN+rVV10": -6.9, "RPBE": -6.4}, "spread_in_decades": 2.6, "rate_over_that_with_D_for_every_moving_H": 2.5}}, "electrons_in_HSE06": {"gap of Si, eV": 1.13, "start": {"iao_charges": {"H232": 0.42, "H233": 0.01, "H234": -0.01, "O128": -0.85}}, "top": {"iao_charges": {"H232": 0.31, "H233": 0.3, "H234": -0.04, "O128": -0.94}, "localised orbitals over the valence edge of Si": [{"eV": -2.83, "spin": "both", "filling": 1.0, "largest_shares": {"O128": 0.43, "H234": 0.13}}]}, "end": {"iao_charges": {"H232": -0.01, "H233": 0.42, "H234": 0.01, "O128": -0.85}}}, "ends_in_HSE06": {"start": [{"atom": "H232", "bonds_angstrom": {"O128": 0.957}}, {"atom": "H233", "bonds_angstrom": {"H234": 0.744}}, {"atom": "H234", "bonds_angstrom": {"H233": 0.744}}, {"atom": "O128", "bonds_angstrom": {"H232": 0.957, "Si140": 1.614}, "bond_angles_degrees": [121.3]}], "end": [{"atom": "H232", "bonds_angstrom": {"H234": 0.744}}, {"atom": "H233", "bonds_angstrom": {"O128": 0.957}}, {"atom": "H234", "bonds_angstrom": {"H232": 0.744}}, {"atom": "O128", "bonds_angstrom": {"H233": 0.957, "Si140": 1.614}, "bond_angles_degrees": [121.3]}]}, "near_atoms_in_HSE06_angstrom": {"start": {"H234": [0.77, -0.39, -0.23], "H233": [0.27, -0.89, 0.0], "H232": [0.23, 0.97, 1.14], "O128": [0.62, 1.83, 1.34], "O163": [-2.67, 0.58, 0.1], "H123": [-1.22, -0.34, -2.43], "O202": [-1.91, -2.12, -0.55], "O228": [0.88, 0.99, -2.63], "O225": [-0.79, -1.14, 2.6], "Si122": [0.1, -0.35, -3.09], "Si130": [-2.99, -1.01, -0.06], "O178": [1.82, -1.34, 2.33], "O189": [0.85, -1.71, -2.63], "Si140": [2.22, 2.03, 1.43], "O160": [3.02, 1.03, 0.43], "Si134": [0.62, -1.24, 3.4], "O222": [1.74, 3.18, -1.61], "O165": [3.91, -1.39, 0.66], "O215": [2.72, 1.78, 2.95], "O167": [2.51, 3.53, 0.9], "O187": [0.83, 0.04, 4.35], "Si156": [1.87, 4.25, -0.41], "O191": [0.5, 4.95, 0.08]}, "top, those over 0.1 Å from the start": {"H234": [0.0, 0.0, 0.0], "H233": [0.27, 0.34, 0.86], "H232": [0.25, 0.92, 0.12], "O128": [0.66, 1.62, 1.27]}, "end, those over 0.1 Å from the start": {"H234": [0.27, -0.89, 0.01], "H233": [0.24, 0.97, 1.13], "H232": [0.77, -0.39, -0.23]}}, "other_routes_in_r²SCAN": ["Its top lies 0.08 eV over the given one's."], "run_times": ["r²SCAN relaxation in our DFT code (231 atoms): 48 s on 16 vCPUs (AMD EPYC).", "r²SCAN single point with a search for lower states in our DFT code, 4 runs (231 to 233 atoms): 88 to 194 s each on 16 vCPUs (AMD EPYC, Intel Xeon).", "sketches of the reaction's routes from a model of springs: 5 s on 2 vCPUs (AMD EPYC).", "searches for saddles and their ends with a learned potential, and not DFT (233 atoms): 25 s on one shared H100.", "r²SCAN single point in our DFT code, 2 runs (233 atoms): 59 to 231 s each on 16 vCPUs (Intel Xeon).", "r²SCAN relaxation of a reaction's end in our DFT code, 4 runs (233 atoms): 137 to 277 s each on 16 vCPUs (AMD EPYC, AMD EPYC 9755, Intel Xeon).", "r²SCAN elastic band in our DFT code, 2 runs (233 atoms): 2,011 to 2,087 s each on 16 vCPUs (Intel Xeon).", "HSE06 relaxation in our DFT code (231 atoms): 241 s on 16 vCPUs (AMD EPYC).", "HSE06 single point with a search for lower states in our DFT code (231 atoms): 36 s on one H100.", "HSE06 relaxation of a reaction's end in our DFT code, 2 runs (233 atoms): 379 to 706 s each on 16 vCPUs (AMD EPYC, Intel Xeon).", "HSE06 elastic band in our DFT code (233 atoms): 1,869 s on 32 vCPUs (AMD EPYC).", "HSE06 single point with a search for lower states in our DFT code, 3 runs (233 atoms): 458 to 933 s each on 32 vCPUs (AMD EPYC, Intel Xeon).", "HISS single point with a search for lower states in our DFT code, 3 runs (233 atoms): 447 to 855 s each on 32 vCPUs (AMD EPYC, Intel Xeon).", "HISS single point with a search for lower states in our DFT code (231 atoms): 59 s on one H100.", "RPBE single point with a search for lower states in our DFT code, 4 runs (231 to 233 atoms): 56 to 186 s each on 16 vCPUs (AMD EPYC, Intel Xeon).", "r²SCAN+rVV10 single point with a search for lower states in our DFT code, 4 runs (231 to 233 atoms): 77 to 116 s each on 16 vCPUs (AMD EPYC, Intel Xeon).", "r²SCAN displacements of hydrogen in our DFT code, 3 runs (233 atoms): 409 to 612 s each on 16 vCPUs (AMD EPYC, Intel Xeon)."]}